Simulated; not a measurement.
{"formula": "Ba2IrSbN", "space_group": "P4/mmm", "property": "plasma frequency and Fermi velocity", "method": {"name": "r²SCAN+rVV10", "program": "The DFT code and BoltzTraP2 26.3.1", "known_error": "In our tests on 28 metals, its plasma frequencies missed the measured ones by 13% in the median and were mostly too high, most of all in the magnets Fe and FeSn, at 1.7 and 2.6 times the measured."}, "notes": ["BoltzTraP2 interpolated the bands from 936 irreducible k-points. The sums over the Fermi surface are at 300 K, without spin–orbit coupling. The plasma frequency is Drude's, unscreened. All electrons are taken to have one mean free path λ, which isn't calculated. Correlations that make electrons heavier are left out."], "caution": "Some of these results are doubtful; see the notes after them.", "structure": {"cell": {"a": 6.064, "c": 3.709}, "sites": [["Ba", "2e", 0, 0.5, 0.5], ["Ir", "1a", 0, 0, 0], ["Sb", "1c", 0.5, 0.5, 0], ["N", "1b", 0, 0, 0.5]], "relaxed_in": "r²SCAN+rVV10", "starting_structure": "a calculated one from the Alexandria database"}, "values": {"plasma_frequency_eV": 4.04, "rms_fermi_velocity_1e5_m_per_s": 7.3, "resistivity_times_mean_free_path_1e-16_ohm_m2": 23.3, "lowest_plasma_frequency_eV": 1.27, "highest_plasma_frequency_eV": 6.77, "resistivity_times_mean_free_path_along_best_axis_1e-16_ohm_m2": 8.59, "resistivity_times_mean_free_path_along_worst_axis_1e-16_ohm_m2": 163}, "ground_state": {"method": "r²SCAN+rVV10", "program": "dft", "energy_above_hull_meV_per_atom": 70, "magnetic_order": "none"}, "notes_on_the_results": {"notes": ["The plasma frequency is 1.27 eV in the ab plane and 6.77 along c, with a root mean square of 4.04. On their own k-mesh, these sums have 0.32 states per eV and atom at the Fermi level.", "The resistivity times λ is 163 × 10⁻¹⁶ Ω m² in the ab plane and 8.59 along c, with a harmonic mean of 23.3.", "Its free electrons move almost only along one direction. Such a metal often opens a gap by a Peierls distortion, which needs a larger cell or less symmetry than the relaxation allows."]}, "run_times": {"this_property": ["r²SCAN+rVV10 single point with band energies, 2 runs (5 atoms, 350 k-points): 7 s (bands at 69 k-points) and 8 s (bands at 165 k-points) on 4 vCPUs (AMD EPYC).", "r²SCAN+rVV10 single point with band energies, 5 runs (5 atoms, 350 k-points): from 4 s to 14 s (both of those: bands at 320 k-points) on 16 vCPUs, summing to 38 s.", "BoltzTraP2, band interpolation and Boltzmann transport, 4 runs (5 atoms, 4 bands): from 4 s (69 irreducible k-points) to 9 s (936 irreducible k-points) on 4 vCPUs (Intel Xeon), summing to 22 s.", "Together these used 13 vCPU-minutes."]}}